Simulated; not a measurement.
{"formula": "Gd6WO12", "space_group": "R-3", "property": "electronic permittivity and Born charges", "method": {"name": "HSE06 perturbation theory, with the ions held, on the structure from r²SCAN, in its magnetic order", "program": "dft", "known_error": "In our tests of HSE06 on 15 magnetic insulators, beside four in which it gave no value or didn't finish, the electronic permittivity was typically 6% from the measured one, and no crystal's mean error was much over 10%, except in two compounds of Eu, whose values were 20 and 51% too high."}, "notes": ["The indices and the reflectance, at normal incidence, hold well below the gap and above the vibrations, and the polarisability is by Clausius and Mossotti's relation. A single permittivity is a mean over directions, and the single index and the reflectance follow from the mean electronic permittivity. The principal indices are listed lowest first, and the birefringence is their spread.", "Tensors have x along a and y in the plane of a and b, and a Born tensor is that of the atom at its site's listed position, with a row for each direction of the field. An element's sites are numbered in the structure's order.", "The structure's stability wasn't tested in HSE06.", "The values leave out spin–orbit coupling.", "The remaining notes are on the crystal's structure and ground state.", "In a wide-gap oxide of Ti, V, Nb, Ta, Mo or W, the gap in r²SCAN is typically 0 to 15% below the measured edge of absorption, by our tests.", "With spin–orbit coupling a gap in r²SCAN is usually too narrow, so it needn't be nearer the real one than the gap without.", "r²SCAN can choose the wrong magnetic order, or give one to a crystal that really has none."], "structure": {"cell": {"a": 9.896, "c": 9.472}, "sites": [["Gd", "18f", 0.0441, 0.2558, 0.6448], ["W", "3a", 0, 0, 0], ["O", "18f", 0.034, 0.2242, 0.4013], ["O", "18f", 0.0386, 0.1808, 0.8893]], "relaxed_in": "r²SCAN", "starting_structure": "a calculated one from the Materials Project"}, "values": {"electronic_permittivity": 4.13, "refractive_index": 2.03, "principal_refractive_indices": [1.998, 2.048, 2.048], "birefringence": 0.05, "reflectance_below_the_gap": 0.116, "electronic_polarisability_Å3_per_formula_unit": 32.6, "electronic_permittivity_tensor": [[4.19, 0, 0], [0, 4.19, 0], [0, 0, 3.99]], "born_charges_e": [{"site": "Gd", "mean": 3.98, "tensor": [[4.18, 0.26, -0.34], [0.21, 3.81, -0.12], [-0.43, 0.19, 3.93]]}, {"site": "W", "mean": 7.76, "tensor": [[8.36, -0.26, 0], [0.26, 8.36, 0], [0, 0, 6.57]]}, {"site": "O1", "mean": -2.62, "tensor": [[-2.85, -0.25, -0.11], [-0.23, -2.6, 0.13], [-0.08, -0.01, -2.4]]}, {"site": "O2", "mean": -2.65, "tensor": [[-1.98, 0.72, -0.35], [0.66, -3.35, 1.05], [-0.42, 1.18, -2.62]]}]}, "ground_state": {"method": "r²SCAN", "program": "dft", "energy_above_hull_meV_per_atom": 0, "magnetic_order": "antiferromagnetic"}, "run_times": {"this_property": ["HSE06 single point (19 atoms, 3×3×3 k-mesh, spin-polarised): 2.3 min on 16 vCPUs (AMD EPYC).", "HSE06 DFPT permittivity and Born charges with their ground state (19 atoms, 3×3×3 k-mesh, spin-polarised): 15 min on 16 vCPUs (Intel Xeon).", "Together these used 4.7 vCPU-hours."]}}